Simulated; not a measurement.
{"material": "GaN with Ca on 16.7% of the cation sites and Ta on 8.33% of the cation sites, stress-free", "wanted": "its permittivity, stiffness and piezoelectric constants", "series": ["GaN with 8 X on cation sites and 4 Ta on cation sites, in a cell of 48 formula units, stress-free: the element X changes", "GaN with 8 Ca on cation sites and 4 X on cation sites, in a cell of 48 formula units, stress-free: the element X changes", "GaN with 2n Ca on cation sites and n Ta on cation sites, in a cell of 48 formula units, stress-free: the number n changes"], "method": "Plane-wave PAW DFT in our DFT code, at 0 K, in a neutral periodic cell of 48 formula units, Ga36Ca8Ta4N48, with a smooth cutoff centred at 570 eV (510 in HSE06). Structures were searched with the learned potential PET-MAD, and relaxed on the forces of r²SCAN+rVV10. The cations are in one fixed quasi-random arrangement. The cell's a and c are relaxed, and it keeps its hexagonal shape. Values in r²SCAN, PBEsol, LDA and HSE06 are each relaxed again in that functional, on its own lattice. Gaps are between the last filled and the first empty level on four k-points that include Γ, after a search for lower electronic states. Optical permittivities and Born charges are by perturbation theory, on k-points that our DFT code refines. The ions' harmonic response, the stiffness and the Berry phases are by finite differences on a shifted 2×2×2 k-mesh, and in HSE06 on those four points.", "definitions": "Permittivities are relative and at fixed strain, stiffnesses are at fixed field, and piezoelectric constants are the proper ones. All are those of one domain, with no part from moving walls, hopping defects or a change of phase. Axis 3 is c, from a cation to the anion that it bonds along c, and the tensors are averaged about it. d33f = e33/C33 and e31f = e31 − e33·C13/C33 are a clamped film's, kt² = e33²/(e33² + ε₀·ε33·C33), and the sound speed is the longitudinal one at open circuit. The effective polar frequency is that at which one vibration with all the Born charges' strength would give the ions' part of the permittivity. The shifts are means along axis 3, for a field or a strain along it, and linearity is tested only there. Coordinations are Hoppe's effective ones.", "known_errors": ["Mean errors of r²SCAN+rVV10 against measurements at room temperature, with marks that were set beforehand: undoped wurtzites' stiffness, 5% on 15 values (mark 10%); undoped wurtzites' piezoelectric constants, 17% on 6 values (mark 20%); undoped wurtzites' static permittivity, 8% on 5 values (mark 15%); d33 in wurtzite alloys other than AlScN, 57% on 4 values (mark 30%), which misses; their gain in d33, 37% on 6 changes with doping (mark 50%); wurtzites' optical permittivity, 12% on 11 values (mark 10%) and 37% on 5 changes with doping (mark 50%), which misses.", "For GaN alone, the sizes were off by these amounts: static permittivity +0 to +1% (2 values); stiffness −2 to +5% (5 values); optical permittivity +1% (1 value).", "Most alloys' measured values are films' or resonators', and laboratories differ by up to about half, so that error may not all be the method's. Strained films, GaN's piezoelectric constants and hosts other than AlN, GaN and ZnO weren't checked against measurements.", "Against denser k-meshes, in three alloys, the semilocal permittivities, stiffnesses and e33 moved by 0.2% at most, and the shears' e by under 2%.", "In 8 polar cells VASP, along our DFT code's patterns of shifts, differed on average by 12.6% in the ions' part of ε33, 1.2% in e33 and 0.3% in C33.", "In 12 nitride alloys, the standard deviation between two or three quasi-random arrangements was 0 to 8% in e33, 1 to 12% in d33f and 0 to 5% in ε33."], "phases": {"wurtzite": {"static_permittivity_33": {"r²SCAN+rVV10": 12.41, "r²SCAN": 12.61, "PBEsol": 13.25, "LDA": 12.74, "HSE06": 12.3}, "static_permittivity_11": {"r²SCAN+rVV10": 10.98, "r²SCAN": 11.06, "PBEsol": 11.66, "LDA": 11.27, "HSE06": 10.63}, "optical_permittivity_33": {"r²SCAN+rVV10": 5.87, "r²SCAN": 5.85, "PBEsol": 6.45, "LDA": 6.32, "HSE06": 5.44}, "optical_permittivity_11": {"r²SCAN+rVV10": 5.77, "r²SCAN": 5.75, "PBEsol": 6.32, "LDA": 6.2, "HSE06": 5.35}, "e33_C_per_m2": {"r²SCAN+rVV10": 1.05, "r²SCAN": 0.95, "PBEsol": 1.04, "LDA": 1.16, "HSE06": 0.94}, "e31_C_per_m2": {"r²SCAN+rVV10": -0.44, "r²SCAN": -0.42, "PBEsol": -0.43, "LDA": -0.47, "HSE06": -0.42}, "e15_C_per_m2": {"r²SCAN+rVV10": -0.32, "r²SCAN": -0.29, "PBEsol": -0.3, "LDA": -0.33, "HSE06": -0.28}, "d33_pm_per_V": {"r²SCAN+rVV10": 6.8, "r²SCAN": 6.1, "PBEsol": 7.1, "LDA": 7.5, "HSE06": 5.9}, "d31_pm_per_V": {"r²SCAN+rVV10": -3.0, "r²SCAN": -2.8, "PBEsol": -3.2, "LDA": -3.3, "HSE06": -2.7}, "d15_pm_per_V": {"r²SCAN+rVV10": -4.9, "r²SCAN": -4.3, "PBEsol": -4.8, "LDA": -5.1, "HSE06": -4.0}, "d33f_pm_per_V": {"r²SCAN+rVV10": 4.19, "r²SCAN": 3.81, "PBEsol": 4.4, "LDA": 4.6, "HSE06": 3.72}, "e31f_C_per_m2": {"r²SCAN+rVV10": -0.89, "r²SCAN": -0.81, "PBEsol": -0.88, "LDA": -0.98, "HSE06": -0.8}, "thickness_coupling_kt2_percent": {"r²SCAN+rVV10": 3.9, "r²SCAN": 3.1, "PBEsol": 3.8, "LDA": 4.5, "HSE06": 3.1}, "C33_GPa": {"r²SCAN+rVV10": 252, "r²SCAN": 250, "PBEsol": 237, "LDA": 252, "HSE06": 253}, "C11_GPa": {"r²SCAN+rVV10": 262, "r²SCAN": 260, "PBEsol": 249, "LDA": 265, "HSE06": 267}, "C12_GPa": {"r²SCAN+rVV10": 123, "r²SCAN": 119, "PBEsol": 117, "LDA": 127, "HSE06": 119}, "C13_GPa": {"r²SCAN+rVV10": 107, "r²SCAN": 103, "PBEsol": 102, "LDA": 111, "HSE06": 103}, "C44_GPa": {"r²SCAN+rVV10": 66, "r²SCAN": 67, "PBEsol": 63, "LDA": 66, "HSE06": 70}, "sound_speed_along_c_km_per_s": {"r²SCAN+rVV10": 6.68, "r²SCAN": 6.65, "PBEsol": 6.49, "LDA": 6.61, "HSE06": 6.69}, "gap_eV": {"r²SCAN+rVV10": 1.68, "r²SCAN": 1.69, "PBEsol": 1.28, "LDA": 1.43, "HSE06": 2.55}, "lattice_constants_A": {"r²SCAN+rVV10": [3.301, 5.279], "r²SCAN": [3.309, 5.293], "PBEsol": [3.304, 5.283], "LDA": [3.273, 5.231], "HSE06": [3.309, 5.289]}, "what_explains_them_in_r²SCAN+rVV10": {"c_over_a": 1.599, "mean_u": 0.3813, "least_and_most_buckling_of_a_column_A": [0.27, 0.77], "volume_per_cation_site_A3": 24.9, "density_g_per_cm3": 5.871, "by_element": {"Ga": {"coordination": 3.9, "bond_A": 1.956, "bader_charge_e": 1.64, "born_charge_11_33_e": [2.72, 2.8], "shift_against_N_pm_per_MV_per_cm": 0.31, "shift_against_N_pm_per_percent_of_strain": 0.64}, "Ca": {"coordination": 4.0, "bond_A": 2.264, "bader_charge_e": 1.45, "born_charge_11_33_e": [2.17, 2.31], "shift_against_N_pm_per_MV_per_cm": 0.38, "shift_against_N_pm_per_percent_of_strain": 2.64}, "Ta": {"coordination": 3.9, "bond_A": 1.949, "bader_charge_e": 2.47, "born_charge_11_33_e": [3.68, 4.01], "shift_against_N_pm_per_MV_per_cm": 0.22, "shift_against_N_pm_per_percent_of_strain": 1.45}, "N": {"coordination": 3.6, "bond_A": 1.972, "bader_charge_e": -1.68, "born_charge_11_33_e": [-2.71, -2.82]}}, "largest_shear_stress_that_the_held_shape_leaves_GPa": 0.6, "effective_polar_frequency_11_33_per_cm": [498, 462], "ions'_part_of_the_permittivity_33": {"linear": 6.54, "between fields of ±1 MV/cm": 6.54}, "with_the_ions_clamped": {"e33_C_per_m2": -0.81, "C33_GPa": 380}, "ions'_part_of_e33_C_per_m2": {"linear": 1.86, "between strains of ±0.5%": 1.86}}}}, "changes": {"from": "GaN, stress-free", "the wurtzite phase's static permittivity along c": {"r²SCAN+rVV10": 1.87, "r²SCAN": 1.98, "PBEsol": 2.06, "LDA": 2.04, "HSE06": 2.02, "methods_agree_on_the_sign": "yes"}, "the wurtzite phase's e33, in C/m²": {"r²SCAN+rVV10": 0.26, "r²SCAN": 0.22, "PBEsol": 0.29, "LDA": 0.35, "HSE06": 0.17, "methods_agree_on_the_sign": "yes"}, "the wurtzite phase's d33 with its plane clamped, in pm/V": {"r²SCAN+rVV10": 2.23, "r²SCAN": 1.99, "PBEsol": 2.44, "LDA": 2.62, "HSE06": 1.8, "methods_agree_on_the_sign": "yes"}, "the wurtzite phase's thickness coupling kt², in %": {"r²SCAN+rVV10": 2.3, "r²SCAN": 1.7, "PBEsol": 2.3, "LDA": 2.8, "HSE06": 1.5, "methods_agree_on_the_sign": "yes"}, "the wurtzite phase's C33, in GPa": {"r²SCAN+rVV10": -152, "r²SCAN": -149, "PBEsol": -145, "LDA": -157, "HSE06": -148, "methods_agree_on_the_sign": "yes"}}, "r²SCAN+rVV10_structure_of_the_wurtzite_phase": {"cell_A": [[9.903, 0.0, 0.0], [0.0, 11.435, 0.0], [0.0, 0.0, 10.557]], "fractional_positions": {"Ga": "0.9999 0.0033 0.9952; 0.1570 0.2541 0.9956; 0.9984 0.1597 0.2456; 0.1563 0.4122 0.2464; 0.9937 0.0004 0.5013; 0.1500 0.2537 0.4924; 0.9928 0.1680 0.7508; 0.1559 0.4184 0.7566; 0.9966 0.5011 0.9968; 0.0046 0.6619 0.2582; 0.1612 0.9217 0.2632; 0.9906 0.4928 0.5030; 0.1538 0.7533 0.5029; 0.9892 0.6604 0.7463; 0.1573 0.9252 0.7549; 0.3321 0.1761 0.2658; 0.5065 0.4116 0.2642; 0.5099 0.2477 0.4917; 0.3323 0.4982 0.0027; 0.5053 0.7478 0.9868; 0.5065 0.9259 0.2652; 0.5118 0.7499 0.5027; 0.5053 0.9158 0.7498; 0.8311 0.2450 0.9953; 0.6720 0.1587 0.2592; 0.6767 0.9949 0.5035; 0.8350 0.2489 0.5009; 0.6762 0.1615 0.7445; 0.8372 0.4158 0.7539; 0.6668 0.5058 0.9955; 0.8373 0.7482 0.9901; 0.8375 0.9225 0.2553; 0.6809 0.4940 0.5091; 0.8404 0.7529 0.5008; 0.6802 0.6675 0.7518; 0.8408 0.9151 0.7504", "Ca": "0.1468 0.7540 0.9987; 0.3331 0.0100 0.0071; 0.5006 0.2550 0.0070; 0.3344 0.9988 0.4812; 0.5068 0.4133 0.7477; 0.3231 0.4879 0.4888; 0.6751 0.9980 0.9947; 0.8380 0.4088 0.2390", "Ta": "0.3260 0.1663 0.7318; 0.3345 0.6721 0.2542; 0.3315 0.6711 0.7524; 0.6702 0.6745 0.2491", "N": "0.0029 0.9950 0.1867; 0.1665 0.2477 0.1835; 0.9956 0.1607 0.4345; 0.1310 0.4065 0.4246; 0.9971 0.0059 0.6859; 0.1559 0.2566 0.6823; 0.9981 0.1708 0.9361; 0.1641 0.4197 0.9427; 0.0226 0.5153 0.1766; 0.1715 0.7518 0.2154; 0.9976 0.6601 0.4442; 0.1381 0.9063 0.4421; 0.0003 0.4977 0.6900; 0.1616 0.7521 0.6944; 0.9741 0.6502 0.9238; 0.1532 0.9324 0.9296; 0.3340 0.0035 0.2343; 0.5053 0.2480 0.2217; 0.3271 0.1980 0.4479; 0.5275 0.4120 0.4469; 0.3317 0.9966 0.7035; 0.5016 0.2226 0.6780; 0.3118 0.1896 0.9070; 0.4998 0.4408 0.9580; 0.3330 0.5023 0.2109; 0.4995 0.7546 0.1881; 0.3358 0.6885 0.4357; 0.5295 0.9019 0.4437; 0.3086 0.5162 0.7036; 0.5055 0.7409 0.6863; 0.3420 0.6597 0.9359; 0.4952 0.8968 0.9251; 0.6684 0.9950 0.2100; 0.8326 0.2204 0.1787; 0.6739 0.1592 0.4465; 0.8332 0.4115 0.4530; 0.6730 0.9932 0.6908; 0.8359 0.2519 0.6868; 0.6800 0.1786 0.9185; 0.8314 0.4154 0.9484; 0.6491 0.5206 0.1901; 0.8403 0.7483 0.1894; 0.6740 0.6622 0.4341; 0.8370 0.9129 0.4405; 0.6927 0.5128 0.6900; 0.8359 0.7533 0.6837; 0.6709 0.6695 0.9408; 0.8583 0.9028 0.9308"}}, "run_times": ["one phase's search with PET-MAD, and its r²SCAN+rVV10 relaxations in our DFT code, 2 runs (96 atoms): 113 to 156 s each on 8 vCPUs (AMD EPYC).", "r²SCAN+rVV10 relaxations and responses to fields and strains, for 1 phase, in our DFT code (96 atoms): 138 s on one H200.", "the phases relaxed again in r²SCAN, in our DFT code, with steps from PET-MAD (96 atoms): 39 s on 8 vCPUs (AMD EPYC).", "r²SCAN relaxations and responses to fields and strains, for 1 phase, in our DFT code (96 atoms): 86 s on one H200.", "the phases relaxed again in PBEsol, in our DFT code, with steps from PET-MAD (96 atoms): 47 s on 8 vCPUs (AMD EPYC).", "PBEsol relaxations and responses to fields and strains, for 1 phase, in our DFT code (96 atoms): 74 s on one H200.", "the phases relaxed again in LDA, in our DFT code, with steps from PET-MAD (96 atoms): 36 s on 8 vCPUs (AMD EPYC).", "LDA relaxations and responses to fields and strains, for 1 phase, in our DFT code (96 atoms): 63 s on one H200.", "HSE06 relaxations and responses to fields and strains, for 1 phase, in our DFT code (96 atoms): 244 s on one H200."]}